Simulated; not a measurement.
{"formula": "ZrCoIrGa", "space_group": "F-43m", "property": "plasma frequency and Fermi velocity", "method": {"name": "r²SCAN", "program": "The DFT code and BoltzTraP2 26.3.1", "known_error": "In our tests on 28 metals, its plasma frequencies missed the measured ones by 13% in the median and were mostly too high, most of all in the magnets Fe and FeSn, at 1.7 and 2.6 times the measured."}, "notes": ["BoltzTraP2 interpolated the bands from 168 irreducible k-points. The sums over the Fermi surface are at 300 K, without spin–orbit coupling, averaged over magnetic domains. The plasma frequency is Drude's, unscreened. All electrons are taken to have one mean free path λ, which isn't calculated. Correlations that make electrons heavier are left out.", "These are the figures of the magnetic order that is given, and can change much with that order.", "The remaining notes are on the crystal's structure and ground state.", "r²SCAN puts the magnetic metals Cr, Fe and Co too low in energy beside many of their compounds, so one that has been made can seem unstable, most of all where that element is among its competing phases.", "r²SCAN can give a metal moments that are too large, or that the real one lacks, and can choose the wrong order."], "values": {"plasma_frequency_eV": 3.17, "rms_fermi_velocity_1e5_m_per_s": 4.41, "resistivity_times_mean_free_path_1e-16_ohm_m2": 23.1}, "structure": {"cell": {"a": 6.229}, "sites": [["Zr", "4a", 0, 0, 0], ["Co", "4c", 0.25, 0.25, 0.25], ["Ir", "4d", 0.75, 0.75, 0.75], ["Ga", "4b", 0.5, 0.5, 0.5]], "relaxed_in": "r²SCAN", "starting_structure": "a calculated one from the Open Quantum Materials Database"}, "ground_state": {"method": "r²SCAN", "program": "dft", "energy_above_hull_meV_per_atom": 35, "magnetic_order": "antiferromagnetic"}, "notes_on_the_results": {"notes": ["On their own k-mesh, these sums have 0.30 states per eV and atom at the Fermi level."]}, "run_times": {"this_property": ["r²SCAN single point with band energies, 3 runs (8 atoms, 720 k-points, spin-polarised): from 12 s (bands at 168 k-points) to 24 s (bands at 75 k-points) on 16 vCPUs, summing to 56 s.", "BoltzTraP2, band interpolation and Boltzmann transport, 2 runs (8 atoms, 6 bands): 5 s (75 irreducible k-points) and 7 s (168 irreducible k-points) on 4 vCPUs (Intel Xeon).", "Together these used 16 vCPU-minutes."]}}